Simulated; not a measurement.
{"title": "HF breaking the Ge–Ge back bond of (*Ge)₃GeH, on Ge(111), with one H on each top Ge atom", "sort": "cleavage of a back bond", "process": "chemical etching, by neutral molecules or atoms in a vacuum, with no ions, light or solvent", "equation": "(*Ge)₃GeH + HF(g) → (*Ge)₂GeHF + *GeH", "notation": "A star marks an atom that is bound to the rest of the solid, a dot a dangling bond, and (g) one molecule or atom in the gas.", "surface": "Ge(111), with one H on each top Ge atom.", "molecules": ["HF, hydrogen fluoride"], "series": [{"series": "A molecule breaks one of a surface atom's bonds (the proton's relay: none; the surface: Ge(111), with one H on each top Ge atom; the site: 1; the bond: to *Ge (a back bond); the atom's end groups: H; the atom's bonds to the solid: 3)", "what_changes": "the etchant", "here": "HF"}, {"series": "A molecule breaks one of a surface atom's bonds (the etchant: HF; the surface: Ge(111), with one H on each top Ge atom; the site: 1; the bond: to *Ge (a back bond); the atom's end groups: H; the atom's bonds to the solid: 3)", "what_changes": "the proton's relay", "here": "none"}, {"series": "A molecule breaks one of a surface atom's bonds (the etchant: HF; the proton's relay: none; the surface: Ge(111), with one H on each top Ge atom; the site: 1; the bond: to *Ge (a back bond); the atom's bonds to the solid: 3)", "what_changes": "the atom's end groups", "here": "H"}, {"series": "A molecule breaks one of a surface atom's bonds (the etchant: HF; the proton's relay: none; the atom's end groups: H; the atom's bonds to the solid: 3; the kind of bond: one to the solid)", "what_changes": "the surface and its site, and where an atom has unlike bonds the one that breaks", "here": "Ge(111), with one H on each top Ge atom; site 1; (*Ge)₃GeH; bond to *Ge (a back bond)"}], "method": {"slab": "The slab was cut from the bulk crystal, with 3 bilayers and an H-capped back. The lowest bilayer and its H are held. For this record DFT relaxed all but the 27 held atoms of the slab's 72 (Ge₅₄H₁₈), in a periodic cell of 12.00 by 12.00 Å at 120° (1.25 nm²) that is 25 Å high. The cell's sides and the held atoms' places were set beforehand, with our DFT code, another plane-wave PAW code.", "dft": "Plane-wave PAW DFT in VASP 6.6.1, with a cutoff of 500 eV, a 2×2 mesh of k-points shifted from Γ by 0.5 and 0.5 of a step, Gaussian smearing of 0.01 eV and a dipole correction. Each gas is one molecule in a box, at the same cutoff. The PAW datasets are VASP's F_GW_new, Ge_GW, Ge_d and H_GW, whose projectors are applied in real space on slabs. Of an element's two, the one with the d shell as valence is for its atoms in the bonds that the search named, those that leave, those bound to N, O or F before the step, and a gas's. Structures were converged on r²SCAN+rVV10's own forces, to 0.03 eV/Å unless a doubt says otherwise, by our optimiser, in which a learned potential only chooses the next point. A few later relaxations took BFGS steps instead. Each energy is then a single point from a fresh start, with its total moment held at a whole number. Where a closed shell on a slab had orbitals that polarise easily, or a narrow gap, a start with opposed moments was tried too, and a triplet if that won, if the gap was narrow or, in r²SCAN+rVV10, if one atom had filled and empty levels close together. A molecule with a small gap was tried at other total moments. Other methods began from r²SCAN+rVV10's moments, and on a slab kept an open shell's total. The lowest state is given, and that search can miss a lower one. The values in HSE06-D3(BJ), rev-vdW-DF2 and RPBE are such single points on r²SCAN+rVV10's structures, and not those methods' own minima or saddles. RPBE has no dispersion term, so can put a state that dispersion binds, as it does a large adsorbed molecule, far too high. Short launches in RPBE start each run, seed its spins, and print the charges of r²SCAN+rVV10's orbitals, which they then hold still. Their energies and forces, of which VASP can warn, aren't used. HSE06's exact exchange is on VASP's coarser grid (PRECFOCK = Fast), which by an estimate puts about 1% of such cases off by 0.02 to 0.05 eV, or over 10% of a small value.", "search": "Paths were searched with the potential PET-MAD (PET-MAD-S 1.6, learned from r²SCAN without spin), with D3(BJ) added. From 3 choices of reacting atoms it relaxed 103 poses with the bonds half made, tried to climb from 9 of them to saddles, and drove the bonds from 10 other starts, and found 17 paths, repeats included. 3 of the lowest paths were then tried in DFT. The record gives one that runs downhill from the gas if there is one, and otherwise the lowest, preferring those without side reactions. Each saddle has a negative curvature in DFT, and was followed down on both sides. A lower path, or another reaction altogether, may exist. Any barrier between the gas and the path's start wasn't searched for in DFT. Beside those counts, a second search from 27 new starts, with another learned potential, offered DFT one further path. The path that is given came from it. The lowest product was also sought by a second search, from new starts.", "clusters": "A value “on a cluster” is the slab's in HSE06-D3(BJ), plus the named method's less HSE06-D3(BJ)'s on H17FGe7, which is cut from each structure around the reacting atoms, with H on its 13 cut bonds. A gas is its own cluster. Those runs are PySCF's, all-electron and scalar-relativistic (X2C), with density fitting and no counterpoise correction. The functionals are in x2c-TZVPPall with added diffuse functions, and the VV10 and rVV10 terms are evaluated on densities that were converged without them. Whatever the cluster leaves out, such as most of a molecule's binding by dispersion, stays the hybrid's. As a test of the cut, the change from r²SCAN+rVV10 to HSE06-D3(BJ) in the barrier differs by 0.02 eV between cluster and slab, or 1% of that value. In six steps of deposition, ωB97M-V's values on a cluster lay a mean 0.07 eV (6%) from its values on the whole slab in our DFT code, mostly binding more, and 0.19 eV (25%) for one adsorption.", "zero_point_terms": "They are harmonic, from the vibrations of 12 atoms at and around the reacting bonds, with all the others held. DFT's are from central differences of 0.03 Å, which soften the turning of an X–H, so that a free H₂'s or HF's reads up to about 200i cm⁻¹. "}, "known_errors": ["Where 17 saddles from the same search were set against experiments, mostly for small molecules on silicon and metals, r²SCAN+rVV10's energy from the gas was off by 0.38 eV on average (70% of their mean size), and too low in 16. Against seven measured activation energies of eliminations from silanes, halodisilanes and germanes in the gas, r²SCAN+rVV10 with zero-point terms was off by 0.18 eV on average (8%), and missed our mark on the changes between like reactions (0.28 eV off, or about 100% of their mean size). On those molecules ωB97M-V (7%) and CCSD(T) (5%) met our marks. The highest step of one atom's removal didn't predict the measured activation energies of eight whole etches of Si and SiO₂, and missed our mark. Three of those, all by halogens or their atoms, had a stage for which no path to a stable product was found, and the other five were off by 0.8 eV on average (about 80%). These checks, and any counts of repeated searches, are from calculations in our DFT code, another code. The quickest 26 of 28 steps that were searched afresh in both codes had the same sort of outcome, though in one a search found only a part of the path. Their r²SCAN+rVV10 barriers and other energies differed by a mean 0.018 eV (under 2%), and by at most 0.05 eV but for two reaction energies (0.13 and 0.28 eV), whose searches probably found different products. The other 2 weren't compared.", "In a random 44 steps with a whole barrier, a harder search from another seed moved that by a mean 0.04 eV (3%), and lowered no highest saddle by over 0.05 eV, but in two it found only a barrier 0.3 or 0.5 eV (5 or 48%) higher. Of eight with a partial or stray path, it lowered one by 1.05 eV (75% of those barriers' mean). Of 11 with no barrier, it gave a saddle in one. ", "Energies are electronic ones, extrapolated to no smearing, with no zero-point, thermal or entropy terms and no spin–orbit coupling. They hold for this slab and coverage, and the slab's size wasn't varied for this case."], "reacting_bonds": {"mechanism_searched": "The reacting Ge atom gains F, and the Ge atom from which it parts gains H.", "site_and_mechanism": "directly", "bonds_to_form": ["Ge46–F73", "Ge37–H74"], "bonds_to_break": ["F73–H74", "Ge46–Ge37"]}, "outcome": "One saddle was found on the path.", "values": [{"quantity": "barrier", "definition": "The energy of the saddle less that of the path's start.", "eV": {"r²SCAN+rVV10": 1.92, "HSE06-D3(BJ)": 2.12, "rev-vdW-DF2": 1.85, "RPBE": 2.06, "ωB97M-V on a cluster": 2.16}, "agreement": "The slab's 3 methods with dispersion span 0.27 eV, or 14% of r²SCAN+rVV10's value.", "zero_point_term_to_add_eV": {"r²SCAN+rVV10": -0.1}}, {"quantity": "saddle's energy from the gas", "definition": "The energy of the saddle less that of the reactants apart. It's negative where the saddle lies below the gas's level.", "eV": {"r²SCAN+rVV10": 1.76, "HSE06-D3(BJ)": 1.97, "rev-vdW-DF2": 1.7, "RPBE": 2.06, "ωB97M-V on a cluster": 2.02}, "agreement": "The slab's 3 methods with dispersion agree on the sign, and span 0.27 eV, or 15% of r²SCAN+rVV10's value. RPBE, without dispersion, has the same sign as r²SCAN+rVV10.", "zero_point_term_to_add_eV": {"r²SCAN+rVV10": -0.06}}, {"quantity": "reverse barrier", "definition": "The energy of the saddle less that of the path's end.", "eV": {"r²SCAN+rVV10": 1.18, "HSE06-D3(BJ)": 1.22, "rev-vdW-DF2": 1.08, "RPBE": 1.11, "ωB97M-V on a cluster": 1.4}, "agreement": "The slab's 3 methods with dispersion span 0.14 eV, or 12% of r²SCAN+rVV10's value.", "zero_point_term_to_add_eV": {"r²SCAN+rVV10": -0.07}}, {"quantity": "adsorption energy", "definition": "The energy of the path's start less that of the reactants apart. It's negative where the gas binds, before it reacts. Only places near the reacting sites were searched.", "eV": {"r²SCAN+rVV10": -0.16, "HSE06-D3(BJ)": -0.15, "rev-vdW-DF2": -0.15, "RPBE": 0.0, "ωB97M-V on a cluster": -0.13}, "agreement": "The slab's 3 methods with dispersion agree on the sign, and span 0.01 eV, or 6% of r²SCAN+rVV10's value.", "zero_point_term_to_add_eV": {"r²SCAN+rVV10": 0.04}}, {"quantity": "reaction energy", "definition": "The energy of the path's end less that of the reactants apart. It's negative where the step releases energy. The product is the minimum in which this path ends, and may not be the lowest.", "eV": {"r²SCAN+rVV10": 0.58, "HSE06-D3(BJ)": 0.75, "rev-vdW-DF2": 0.62, "RPBE": 0.95, "ωB97M-V on a cluster": 0.62}, "agreement": "The slab's 3 methods with dispersion agree on the sign, and span 0.17 eV, or 29% of r²SCAN+rVV10's value. RPBE, without dispersion, has the same sign as r²SCAN+rVV10.", "zero_point_term_to_add_eV": {"r²SCAN+rVV10": 0.01}}, {"quantity": "reaction energy to the lowest product found", "definition": "The same equation's energy, to the lowest product found, which was built from another form of it by exchanging the places of unlike groups on one or two atoms, and relaxed by DFT. No path to that product was calculated. This case's series take this value. Its route or site: directly. In it Ge37 is bonded to H74, Ge28, Ge47 and Ge52; Ge46 is bonded to H64, F73, Ge40 and Ge39; F73 is bonded to Ge46; H74 is bonded to Ge37.", "eV": {"r²SCAN+rVV10": 0.43, "HSE06-D3(BJ)": 0.62, "rev-vdW-DF2": 0.49, "RPBE": 0.85}, "agreement": "The slab's 3 methods with dispersion agree on the sign, and span 0.19 eV, or 44% of r²SCAN+rVV10's value. RPBE, without dispersion, has the same sign as r²SCAN+rVV10."}], "rate_constants": {"about": "log₁₀ of rates in s⁻¹ over one saddle at one site, by harmonic transition-state theory. Each takes its method's energies, and r²SCAN+rVV10's quantum vibrations of the atoms that the zero-point terms cover, with those under 50 cm⁻¹ raised to that. The spread is that of the methods with dispersion. It isn't the whole error, since tunnelling, other paths, anharmonic motion and the other atoms' entropy are left out. None is given where a barrier is too low for the theory, or from a molecule that the method binds by under 3kT. They haven't been checked against measurements, and aren't rates of growth or etching.", "tables": [{"of": "From the gas over the saddle. It's for a free site and an ideal gas at 1 Torr, and holds while adsorbed molecules mostly desorb again. None is given where they would mostly fill the site.", "rates": [{"celsius": 25, "log10_per_second": {"r²SCAN+rVV10": -25.3, "HSE06-D3(BJ)": -28.9, "rev-vdW-DF2": -24.2, "RPBE": -30.4, "ωB97M-V on a cluster": -29.8}, "spread_in_decades": 5.6}, {"celsius": 250, "log10_per_second": {"r²SCAN+rVV10": -13.1, "HSE06-D3(BJ)": -15.1, "rev-vdW-DF2": -12.5, "RPBE": -16.0, "ωB97M-V on a cluster": -15.6}, "spread_in_decades": 3.1}, {"celsius": 600, "log10_per_second": {"r²SCAN+rVV10": -6.5, "HSE06-D3(BJ)": -7.7, "rev-vdW-DF2": -6.1, "RPBE": -8.2, "ωB97M-V on a cluster": -8.0}, "spread_in_decades": 1.9}]}, {"of": "From the path's start over the saddle. The molecule can desorb instead, so this doesn't rank gases by how readily they react.", "rates": [{"celsius": 25, "log10_per_second": {"r²SCAN+rVV10": -18.9, "HSE06-D3(BJ)": -22.3, "rev-vdW-DF2": -17.6, "RPBE": null, "ωB97M-V on a cluster": -22.9}, "spread_in_decades": 5.3}]}, {"of": "Backwards from the path's end over the saddle.", "rates": [{"celsius": 25, "log10_per_second": {"r²SCAN+rVV10": -6.0, "HSE06-D3(BJ)": -6.7, "rev-vdW-DF2": -4.3, "RPBE": -4.8, "ωB97M-V on a cluster": -9.8}, "spread_in_decades": 5.5}, {"celsius": 250, "log10_per_second": {"r²SCAN+rVV10": 2.2, "HSE06-D3(BJ)": 1.7, "rev-vdW-DF2": 3.1, "RPBE": 2.8, "ωB97M-V on a cluster": 0.0}, "spread_in_decades": 3.1}, {"celsius": 600, "log10_per_second": {"r²SCAN+rVV10": 6.5, "HSE06-D3(BJ)": 6.3, "rev-vdW-DF2": 7.1, "RPBE": 6.9, "ωB97M-V on a cluster": 5.2}, "spread_in_decades": 1.9}]}]}, "states": {"about": "All of these are r²SCAN+rVV10's, unless a key names another method. An atom's number is its place in the cell, and a bonded neighbour is any atom within about 1.3 times the sum of the covalent radii, which at a saddle can be a mere contact. Energies count from the surface before the step, with any arriving gas far away. An imaginary wavenumber is from DFT's curvature along a direction that the optimiser's model gave, so its size is roughly a lower limit. Stiff vibrations are the harmonic ones above 1300 cm⁻¹, of the atoms around the reacting bonds alone. A slab's gap and edges are those of the whole thin slab at its k-points, surface states and underside included, so they aren't the material's own. Those points omit Γ, so they can overstate even the slab's gap, and serve only to compare states. Where a molecule has no bound empty level, its LUMO is a state of its box. The dipole is the whole cell's, and is positive where its positive end is on top. Bader's charges are left out where their basins were doubtful, and on a slab with covalent bonds between like atoms, where their signs can mislead. Hirshfeld's are on another scale, and are usually several times smaller. ", "in_order": [{"state": "the surface before the step", "is": "a minimum", "lengths_Å": {"Ge46–Ge37": 2.44}, "stiff_vibrations_per_cm": [2039, 2060, 2065], "bonded_neighbours_Å": {"Ge37": "Ge52 2.44, Ge47 2.44, Ge28 2.44, Ge46 2.44", "Ge46": "H64 1.54, Ge40 2.44, Ge39 2.44, Ge37 2.44"}, "hirshfeld_charges_e": {"Ge37": 0.0, "Ge46": 0.06}, "gap_eV": {"r²SCAN+rVV10": 1.49, "HSE06-D3(BJ)": 1.82}, "band_edges_from_the_vacuum_eV": {"r²SCAN+rVV10": {"highest_filled": -4.69, "lowest_empty": -3.21}, "HSE06-D3(BJ)": {"highest_filled": -4.86, "lowest_empty": -3.04}}, "dipole_e_Å": 0.0}, {"state": "the arriving gas", "is": "a molecule of HF", "lengths_Å": {"F73–H74": 0.92}, "stiff_vibrations_per_cm": [4055], "bonded_neighbours_Å": {"F73": "H74 0.92", "H74": "F73 0.92"}, "hirshfeld_charges_e": {"F73": -0.22, "H74": 0.22}, "homo_lumo_gap_eV": {"r²SCAN+rVV10": 9.72, "HSE06-D3(BJ)": 10.73}}, {"state": "the path's start", "is": "a minimum", "energy_eV": -0.16, "lengths_Å": {"Ge46–F73": 3.77, "Ge37–H74": 3.37, "F73–H74": 0.93, "Ge46–Ge37": 2.44}, "stiff_vibrations_per_cm": [1958, 2072, 2090, 3747], "bonded_neighbours_Å": {"Ge37": "Ge52 2.44, Ge46 2.44, Ge47 2.44, Ge28 2.45", "Ge46": "H64 1.54, Ge40 2.43, Ge39 2.44, Ge37 2.44", "F73": "H74 0.93", "H74": "F73 0.93"}, "hirshfeld_charges_e": {"Ge37": 0.01, "Ge46": 0.06, "F73": -0.2, "H74": 0.14}, "gap_eV": {"r²SCAN+rVV10": 1.48, "HSE06-D3(BJ)": 1.82}, "dipole_e_Å": -0.21}, {"state": "the saddle", "is": "a saddle", "energy_eV": 1.76, "lengths_Å": {"Ge46–F73": 2.02, "Ge37–H74": 1.79, "F73–H74": 1.14, "Ge46–Ge37": 3.17}, "angles_deg": {"H74–F73–Ge46": 80, "Ge37–Ge46–F73": 64, "F73–H74–Ge37": 176, "Ge46–Ge37–H74": 40}, "imaginary_wavenumber_per_cm": 610, "stiff_vibrations_per_cm": [2016, 2061, 2065], "bonded_neighbours_Å": {"Ge37": "H74 1.79, Ge52 2.43, Ge47 2.43, Ge28 2.44", "Ge46": "H64 1.55, F73 2.02, Ge40 2.42, Ge39 2.42", "F73": "H74 1.14, Ge46 2.02", "H74": "F73 1.14, Ge37 1.79"}, "hirshfeld_charges_e": {"Ge37": -0.04, "Ge46": 0.18, "F73": -0.14, "H74": 0.04}, "gap_eV": {"r²SCAN+rVV10": 1.46, "HSE06-D3(BJ)": 1.8}, "dipole_e_Å": -0.14}, {"state": "the path's end", "is": "a minimum", "energy_eV": 0.58, "lengths_Å": {"Ge46–F73": 1.78, "Ge37–H74": 1.53, "F73–H74": 2.37, "Ge46–Ge37": 3.51}, "stiff_vibrations_per_cm": [2018, 2057, 2088, 2092], "bonded_neighbours_Å": {"Ge37": "H74 1.53, Ge28 2.40, Ge52 2.41, Ge47 2.41", "Ge46": "H64 1.55, F73 1.78, Ge40 2.45, Ge39 2.45", "F73": "Ge46 1.78", "H74": "Ge37 1.53"}, "hirshfeld_charges_e": {"Ge37": 0.05, "Ge46": 0.23, "F73": -0.24, "H74": -0.09}, "gap_eV": {"r²SCAN+rVV10": 1.47, "HSE06-D3(BJ)": 1.81}, "dipole_e_Å": -0.16}]}, "structures": {"about": "Positions in Å of the reacting groups and the atoms that hold them, with the vacuum along +z. The minima and saddles are r²SCAN+rVV10's. The slab is periodic in its plane, so two bonded atoms may be printed a cell apart.", "the path's start": "Ge28 2.00 8.07 11.63; Ge37 2.00 8.06 14.08; Ge39 4.00 4.62 14.05; Ge40 6.00 8.08 14.05; Ge46 4.01 6.92 14.85; Ge47 2.00 10.40 14.80; Ge52 -0.01 6.92 14.86; H64 4.04 6.90 16.39; F73 2.04 8.29 17.75; H74 2.03 9.10 17.28", "the saddle": "Ge28 2.03 8.07 11.65; Ge37 2.07 8.05 14.09; Ge39 4.00 4.53 14.05; Ge40 6.08 8.14 14.06; Ge46 4.64 6.57 15.19; Ge47 1.96 10.37 14.81; Ge52 0.02 6.98 14.81; H64 5.46 6.09 16.42; F73 3.39 7.31 16.59; H74 2.84 7.62 15.64", "the path's end": "Ge28 1.93 8.13 11.51; Ge37 1.94 8.12 13.90; Ge39 4.07 4.55 14.14; Ge40 6.10 8.06 14.14; Ge46 4.68 6.54 15.44; Ge47 2.07 10.34 14.83; Ge52 0.08 6.90 14.83; H64 5.56 6.03 16.61; F73 3.39 7.29 16.40; H74 3.27 7.35 14.03"}, "run_times": ["search for the step's paths with the learned potential PET-MAD and D3(BJ) (74 atoms): 1,123 s on 16 vCPUs (AMD EPYC).", "starts for a second search with the learned potential PET-MAD and D3(BJ) (74 atoms): 268 s on 8 vCPUs (AMD EPYC).", "searches for saddles and their ends with a learned potential, and not DFT (74 atoms): 13 s on one shared H100.", "single points on a second search's paths with the learned potential PET-MAD and D3(BJ) (74 atoms): 28 s on 4 vCPUs (Intel Xeon).", "search for the lowest product with the learned potential PET-MAD and D3(BJ) (74 atoms): 176 s on 16 vCPUs (AMD EPYC).", "first guesses at the step's saddles with the learned potential PET-MAD and D3(BJ) (74 atoms): 301 s on 16 vCPUs (AMD EPYC).", "relaxations with a learned potential, and not DFT (74 atoms): 25 s on one shared H100.", "checks of the proposed structures with the learned potential PET-MAD and D3(BJ) (74 atoms): 18 s on 8 vCPUs (AMD EPYC).", "single points of a molecule or a capped cluster in HSE06-D3(BJ), ωB97M-V, r²SCAN+rVV10, in a triple-zeta basis, in PySCF, 4 runs (23 to 25 atoms): 211 to 292 s each on 16 vCPUs (AMD EPYC, Intel Xeon).", "single points of a molecule or a capped cluster in HSE06-D3(BJ), ωB97M-V, r²SCAN+rVV10, in a triple-zeta basis, in PySCF (2 atoms): 10 s on 8 vCPUs (AMD EPYC)."]}